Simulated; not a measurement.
{"formula": "Sb3AsSe6", "space_group": "P2_1/m", "property": "dielectric response", "method": {"name": "r²SCAN perturbation theory for the field, and r²SCAN+rVV10 finite displacements for the vibrations, at 0 K", "program": "dft", "known_error": "In our tests against measurements, in r²SCAN, electronic permittivities of main-group and closed-shell compounds were typically 4% too high (65 crystals), and static ones over 40 were from 6 to 130% too high, the largest worst (8, mostly measured at room temperature)."}, "notes": ["The indices and the reflectance, at normal incidence, hold well below the gap and above the vibrations, and the polarisability is by Clausius and Mossotti's relation. A single permittivity is a mean over directions, and the single index and the reflectance follow from the mean electronic permittivity. The principal indices are listed lowest first, and the birefringence is their spread.", "Tensors have x along a and y in the plane of a and b, and a Born tensor is that of the atom at its site's listed position, with a row for each direction of the field. An element's sites are numbered in the structure's order.", "The listed frequencies are harmonic, at Γ and transverse, with each degenerate set given once. Stability away from Γ wasn't calculated.", "The values leave out spin–orbit coupling."], "caution": "Some of these results are doubtful; see the notes after them.", "values": {"static_permittivity": 51.1, "electronic_permittivity": 16.9, "ionic_permittivity": 34.2, "refractive_index": 4.11, "principal_refractive_indices": [3.288, 4.389, 4.533], "birefringence": 1.244, "reflectance_below_the_gap": 0.37, "electronic_polarisability_Å3_per_formula_unit": 56.1, "static_permittivity_tensor": [[36.6, 0, 9.7], [0, 85.7, 0], [9.7, 0, 31.0]], "electronic_permittivity_tensor": [[16.3, 0, 4.0], [0, 20.5, 0], [4.0, 0, 13.8]], "born_charges_e": [{"site": "Sb1", "mean": 3.56, "tensor": [[3.83, 0, 1.13], [0, 4.23, 0], [1.49, 0, 2.62]]}, {"site": "Sb2", "mean": 4.86, "tensor": [[3.4, 0, 0.57], [0, 6.41, 0], [1.23, 0, 4.76]]}, {"site": "Sb3", "mean": 4.96, "tensor": [[6.39, 0, 1.84], [0, 6.22, 0], [1.12, 0, 2.28]]}, {"site": "As", "mean": 3.33, "tensor": [[3.68, 0, -0.95], [0, 6.16, 0], [0.82, 0, 0.14]]}, {"site": "Se1", "mean": -2.74, "tensor": [[-1.43, 0, -0.66], [0, -6.02, 0], [-0.52, 0, -0.78]]}, {"site": "Se2", "mean": -2.8, "tensor": [[-3.06, 0, -1.14], [0, -3.58, 0], [-1.55, 0, -1.76]]}, {"site": "Se3", "mean": -3.42, "tensor": [[-2.95, 0, -0.98], [0, -4.36, 0], [-1.56, 0, -2.94]]}, {"site": "Se4", "mean": -3.38, "tensor": [[-3.85, 0, -0.75], [0, -3.3, 0], [0.1, 0, -2.98]]}, {"site": "Se5", "mean": -1.99, "tensor": [[-2.65, 0, 0.51], [0, -3.11, 0], [-1.01, 0, -0.2]]}, {"site": "Se6", "mean": -2.39, "tensor": [[-3.37, 0, 0.43], [0, -2.65, 0], [-0.12, 0, -1.15]]}], "infrared_active_frequencies_cm-1": [16, 27, 31, 47, 53, 60, 62, 82, 84, 89, 93, 100, 112, 115, 123, 130, 134, 144, 144, 153, 158, 170, 200, 207, 212, 217, 249], "permittivity_that_each_adds": [1.27, 2.95, 0.15, 1.39, 0.0, 0.48, 0.99, 16.6, 0.15, 2.32, 0.57, 0.05, 0.09, 3.82, 0.13, 0.68, 0.65, 0.09, 0.15, 0.39, 0.63, 0.24, 0.16, 0.12, 0.02, 0.01, 0.06], "other_optical_frequencies_cm-1": [31, 31, 41, 45, 51, 57, 59, 61, 70, 77, 87, 88, 93, 100, 107, 110, 122, 125, 128, 129, 142, 147, 162, 165, 176, 197, 204, 211, 220, 243], "highest_polar_longitudinal_frequency_cm-1": 252}, "structure": {"cell": {"a": 11.885, "b": 3.915, "c": 12.497, "beta": 106.19}, "sites": [["Sb", "2e", 0.0604, 0.25, 0.3418], ["Sb", "2e", 0.4304, 0.25, 0.8607], ["Sb", "2e", 0.645, 0.25, 0.5652], ["As", "2e", 0.8254, 0.25, 0.0534], ["Se", "2e", 0.0347, 0.25, 0.8815], ["Se", "2e", 0.2438, 0.25, 0.2669], ["Se", "2e", 0.3849, 0.25, 0.0552], ["Se", "2e", 0.4249, 0.25, 0.604], ["Se", "2e", 0.7478, 0.25, 0.2128], ["Se", "2e", 0.8666, 0.25, 0.5075]], "relaxed_in": "r²SCAN+rVV10", "starting_structure": "a calculated one from the Alexandria database"}, "ground_state": {"method": "r²SCAN+rVV10", "program": "dft", "energy_above_hull_meV_per_atom": 44, "magnetic_order": "none"}, "notes_on_the_results": {"notes": ["Light that passes straight through the layers has indices of 3.376 and 4.533, which differ by 1.157. The least direct gap is only 0.31 eV in r²SCAN+rVV10, whose gaps are usually too narrow, so the electronic permittivity and the figures that grow with it may be too large. In our tests r²SCAN's ε∞ was 7% above measurement in GaAs, but 29% in Cu₂O, whose band edge has d states.", "For a field straight across the layers the static permittivity is 41.3. Of the 34.2 that the ions add to the mean permittivity, 16.6 comes from the vibration at 82 cm⁻¹ (kinetic energy 47% Se, 28% As and 25% Sb), 3.82 from that at 115 cm⁻¹ (69% Se and 31% Sb) and 2.95 from that at 27 cm⁻¹ (62% Se and 34% Sb). The lowest vibration that adds 0.1 or more is at 16 cm⁻¹ (48% Se and 47% Sb), and adds 1.27. The polar vibrations' mean frequency, weighted by what each adds and taken over inverse squares, is 51 cm⁻¹.", "The lowest optical vibration's kinetic energy is 48% Se and 47% Sb, and the highest one's 49% Se and 48% As.", "The lowest frequency is too near zero to tell whether the crystal would distort, since for such a vibration a real one under 20 cm⁻¹ can't be told from an imaginary one.", "With so narrow a gap the electronic permittivity can be far off.", "The structure's symmetry forbids piezoelectricity.", "The remaining notes are on the crystal's structure and ground state.", "The ground state's band edges weren't searched for again with spin–orbit coupling, so its gap with that may be too wide.", "In r²SCAN+rVV10, a gap as narrow as this crystal's is often half the real one, or less."]}, "run_times": {"this_property": ["r²SCAN+rVV10 finite-difference Γ-point phonons with their ground state, 2 runs (20 atoms): 12 min (72 k-points) and 36 min (270 k-points) on 16 vCPUs (AMD EPYC).", "r²SCAN DFPT permittivity and Born charges with their ground state (20 atoms, 72 k-points, 120-point k-mesh for the density and further k-points of its own for the field's response): 5.4 min on 16 vCPUs (AMD EPYC).", "Together these used 14 vCPU-hours."]}}